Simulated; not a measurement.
{"film": "amorphous LaAlO₃", "gas": "He", "method": "Plane-wave PAW DFT in VASP 6.6.1, at Γ, in fixed periodic cells with one neutral molecule or atom of the gas. The learned potential PET-MAD-S 1.6, with D3, proposed the sites and paths, and chose the optimiser's steps. Any structure here was then relaxed on r²SCAN+rVV10's own forces, with a cutoff of 400 eV and VASP's standard PAW datasets for most non-metals. Those settings also gave the vibrations, and leave multiple bonds such as N₂'s about 1% too long. Energies are single points at those structures, with more accurate datasets and a cutoff of 600 eV, in r²SCAN+rVV10, rev-vdW-DF2, PBE0-D3(BJ) and r²SCAN. The last lacks long-range dispersion, and any of them may prefer another site or path than the first's. Spin is assumed to be absent. Energies have no zero-point or thermal term, unless they say so.", "cells": "The film is modelled by 6 periodic cells, with no surface, which were chosen from 8 for a low energy and a wide gap. First the learned potential PET-MAD-S 1.6 quenched them from the melt at a median of about 60 K/ps, with springs to keep hot anions from pairing. r²SCAN, in an earlier build of our DFT code, then aged each by keeping whichever of over 100 local disturbances lowered it, and r²SCAN+rVV10 relaxed it to zero stress. This case tried 5 of them, with their atoms relaxed again in VASP.", "check_against_measurements": "This case has no verdict of its own. r²SCAN+rVV10's medians, with zero-point energy, were compared with measurements by marks that were set beforehand. For He, Ne, H₂, O₂, Ar and N₂ in plain, melt-quenched amorphous SiO₂ they're 0.07 eV from silica glass's heats of solution on average, and five bind too strongly. That passes the mark of 0.1 eV, but is 64% of their mean size, so it shows little more than that they're small. SiO₂ of ordinary density that was built by bond switching does the same.", "known_errors": "These are in r²SCAN+rVV10, with percentages of the values' mean size. A case's cells scatter by 0.12 eV (33%) on average, as a standard deviation, so a median of five is itself rough. In cells of 22 films, nearly all of light elements, eight k-points, relaxing at the final settings, or single points in a second code (our DFT code) each moved the value by at most 0.006 eV (under 2%) on average, as did eight copies of the cell with one molecule, in the learned potential. A harder search from another seed found a site more than 0.05 eV lower in 1 of 30 cells, by 0.38 eV (57% of that one).", "film_alone": {"atoms_in_a_cell": {"Al": 21, "La": 21, "O": 63}, "density_g_per_cm3": 4.96, "median_gap_at_Γ_eV": {"r²SCAN+rVV10": 4.14, "rev-vdW-DF2": 3.63, "PBE0-D3(BJ)": 6.0, "r²SCAN": 4.22}}, "definitions": "A cell's energy of solution is that of moving one molecule or atom from the vacuum to the lowest site found in that cell, and is negative where it binds. The gas has to stay whole, with no new covalent bond, though it may bind to a metal's ion, and H₂O, NH₃, HF and H₂ to any cation. The potential relaxed it from dozens of starts in each cell, and r²SCAN+rVV10 from the lowest few of those. A real film also has rare sites that cells so small lack, which could hold the first of a gas more tightly. The gas's vibrations are harmonic, with the film held. One whose force constant is negative or under 0.05 eV/Å² is listed as soft, and is raised to that wherever it's used. The film's strain energy is that of its atoms as they stand, with the gas taken away, minus the relaxed film's. Two of the film's atoms count as bonded up to 0.33 Å beyond their covalent radii's sum, but not a metal to a metal, Si or Ge, nor two cations that only share an edge. A bond is listed as broken or made only if their distance also changes by more than 0.5 Å.", "cells_with_a_value": 5, "doubts": ["Some of these results are doubtful; see the notes after them."], "median_energy_of_solution_eV": {"r²SCAN+rVV10": 0.17, "rev-vdW-DF2": 0.22, "PBE0-D3(BJ)": 0.17, "r²SCAN": 0.23}, "methods_with_dispersion_agree": {"on_the_sign": true, "spread_eV": 0.05, "as_a_percent_of_r²SCAN+rVV10's": 29}, "r²SCAN+rVV10's_median_with_the_gas's_zero-point_energy_eV": 0.22, "by_cell": {"cell 1": {"energy_above_the_free_gas_eV": {"r²SCAN+rVV10": 0.16, "rev-vdW-DF2": 0.22, "PBE0-D3(BJ)": 0.17, "r²SCAN": 0.23}, "r²SCAN+rVV10": {"zero-point_energy_above_the_free_gas's_eV": 0.05, "gas's_wavenumbers_per_cm": [150, 320, 370], "nearest_contacts_Å": "He···O 2.62, He···O 2.62, He···O 2.62, He···La 2.64, He···O 2.64, He···O 2.66", "gas's_Bader_charge": -0.03, "from_its_centre_to_the_untouched_film's_nearest_atom_Å": 2.56, "film's_largest_move_Å": "O 0.07", "film's_strain_energy_eV": 0.01, "film's_bonds_changed": "none", "film's_atoms_within_4_Å_of_that_centre": "O 0.82 -2.04 1.41; O -0.28 2.52 0.67; O -0.01 -0.33 -2.60; La 1.09 -2.05 -1.24; O -2.30 1.29 -0.19; O 1.56 0.62 2.06; O -1.47 -2.03 -1.22; Al -1.75 1.83 1.37; Al 2.20 -0.96 1.60; O -1.54 0.47 2.50; Al -1.23 2.48 -1.11; O 2.84 -1.00 -0.07; O 0.49 2.48 -1.93; Al 0.13 0.57 3.12; Al -1.60 -1.12 -2.73; Al 0.86 1.13 -3.05; La 2.16 2.70 0.74; La -3.64 -0.69 -0.22"}}, "cell 2": {"energy_above_the_free_gas_eV": {"r²SCAN+rVV10": 0.21, "rev-vdW-DF2": 0.27, "PBE0-D3(BJ)": 0.2, "r²SCAN": 0.27}, "r²SCAN+rVV10": {"zero-point_energy_above_the_free_gas's_eV": 0.06, "gas's_wavenumbers_per_cm": [250, 300, 350], "nearest_contacts_Å": "He···O 2.53, He···O 2.60, He···O 2.68, He···O 2.70, He···La 2.72, He···Al 2.74", "gas's_Bader_charge": -0.03, "from_its_centre_to_the_untouched_film's_nearest_atom_Å": 2.5, "film's_largest_move_Å": "O 0.10", "film's_strain_energy_eV": 0.02, "film's_bonds_changed": "none", "film's_atoms_within_4_Å_of_that_centre": "O 0.47 -1.78 -1.73; O -2.59 0.08 -0.15; O 1.45 1.25 1.88; O -0.34 -1.16 2.41; La 0.01 -2.65 0.62; Al 0.28 2.44 1.21; O 0.21 2.71 -0.48; La 1.07 1.29 -2.21; O 2.62 0.15 -0.94; O -1.05 1.56 2.14; Al 0.26 0.42 2.87; Al 2.23 -1.49 -1.42; O -1.14 0.97 -2.65; Al -2.61 1.19 1.22; O 2.36 -2.22 0.20; La -2.23 -1.08 -2.29; O -2.25 -2.90 -0.49; La 3.78 -0.05 1.03"}}, "cell 3": {"energy_above_the_free_gas_eV": {"r²SCAN+rVV10": 0.2, "rev-vdW-DF2": 0.26, "PBE0-D3(BJ)": 0.21, "r²SCAN": 0.26}, "r²SCAN+rVV10": {"zero-point_energy_above_the_free_gas's_eV": 0.05, "gas's_wavenumbers_per_cm": [230, 300, 340], "nearest_contacts_Å": "He···O 2.57, He···O 2.57, He···O 2.58, He···O 2.60, He···O 2.65, He···La 2.73", "gas's_Bader_charge": -0.03, "from_its_centre_to_the_untouched_film's_nearest_atom_Å": 2.49, "film's_largest_move_Å": "O 0.09", "film's_strain_energy_eV": 0.01, "film's_bonds_changed": "none", "film's_atoms_within_4_Å_of_that_centre": "O -1.98 1.10 -1.20; O -1.26 -2.19 0.50; O 1.61 -1.98 -0.41; O -0.68 1.93 1.60; O 1.23 0.59 -2.28; La 2.69 0.31 -0.36; O 2.06 0.42 1.85; La -0.05 2.33 -1.67; La -2.84 -0.53 0.38; La 0.82 -1.83 2.15; Al 1.00 -2.38 -2.03; O -1.15 -0.52 3.14; O 2.14 2.61 -0.48; O -0.21 -1.61 -3.00; Al -0.75 1.20 3.19; La 1.50 2.93 1.66; Al -0.65 -3.75 0.01"}}, "cell 4": {"energy_above_the_free_gas_eV": {"r²SCAN+rVV10": 0.12, "rev-vdW-DF2": 0.15, "PBE0-D3(BJ)": 0.1, "r²SCAN": 0.17}, "r²SCAN+rVV10": {"zero-point_energy_above_the_free_gas's_eV": 0.04, "gas's_wavenumbers_per_cm": [180, 200, 310], "nearest_contacts_Å": "He···O 2.62, He···O 2.63, He···O 2.75, He···O 2.77, He···O 2.78, He···La 2.78", "gas's_Bader_charge": -0.03, "from_its_centre_to_the_untouched_film's_nearest_atom_Å": 2.56, "film's_largest_move_Å": "O 0.09", "film's_strain_energy_eV": 0.01, "film's_bonds_changed": "none", "film's_atoms_within_4_Å_of_that_centre": "O -2.08 1.32 -0.89; O 2.16 -1.41 -0.51; O 2.04 1.80 0.43; O -1.58 0.76 2.14; O -0.69 -2.16 -1.60; La -0.63 -1.15 2.45; La -0.46 2.83 -0.16; Al 0.96 -2.52 -1.14; O 1.68 -0.93 2.70; O 1.70 1.66 -2.50; La 3.46 -0.18 1.03; La -2.81 -0.79 -2.21; Al 2.68 2.36 -1.15; O -2.17 -2.84 1.33; Al 2.12 2.59 2.00; O 0.56 3.31 2.03; La 2.57 -0.52 -2.95"}}, "cell 5": {"energy_above_the_free_gas_eV": {"r²SCAN+rVV10": 0.17, "rev-vdW-DF2": 0.19, "PBE0-D3(BJ)": 0.17, "r²SCAN": 0.23}, "r²SCAN+rVV10": {"zero-point_energy_above_the_free_gas's_eV": 0.04, "gas's_wavenumbers_per_cm": ["soft", 250, 340], "nearest_contacts_Å": "He···O 2.55, He···O 2.58, He···La 2.65, He···O 2.91, He···O 2.95, He···O 3.10", "gas's_Bader_charge": -0.03, "from_its_centre_to_the_untouched_film's_nearest_atom_Å": 2.38, "film's_largest_move_Å": "O 0.17", "film's_strain_energy_eV": 0.04, "film's_bonds_changed": "none", "film's_atoms_within_4_Å_of_that_centre": "O 1.11 -1.63 1.62; O -1.50 1.79 1.09; La -0.22 0.37 -2.62; O -2.35 -0.42 -1.67; O 1.41 -1.17 -2.32; O 3.06 0.44 0.20; La 1.65 0.29 2.71; La -3.07 -0.53 0.80; La 2.62 -1.84 -0.29; O 0.91 2.54 -1.93; O 1.32 2.47 1.90; Al -0.39 2.98 1.77; Al -0.12 -2.72 2.24; O -0.95 -3.00 -1.69; O -1.85 -2.23 2.11; Al -2.56 2.73 0.03; Al -2.45 -2.16 -1.83; O -1.80 2.89 -1.57; Al -0.21 3.73 -1.28"}}}, "notes_on_the_results": {"doubts": ["In cell 3, 2 of r²SCAN+rVV10's relaxations to a site didn't converge, so a lower site may have been missed."]}, "run_times": ["r²SCAN+rVV10 relaxation and vibrations of the free gas, in VASP (1 atoms): 45 s on 16 vCPUs (AMD EPYC).", "single points in r²SCAN+rVV10, then rev-vdW-DF2, then r²SCAN, then PBE0-D3(BJ), in VASP, 16 runs (1 to 106 atoms): 185 to 10,123 s each on 16 vCPUs (AMD EPYC).", "r²SCAN+rVV10 relaxation of the film alone, in VASP, 7 runs (105 atoms): 484 to 6,739 s each on 16 vCPUs (AMD EPYC, Intel Xeon).", "the search for sites and paths with the learned potential PET-MAD-S 1.6, 5 runs (106 atoms): 948 to 3,385 s each on 16 vCPUs (AMD EPYC, Intel Xeon).", "r²SCAN+rVV10 relaxation of the gas at a site, in VASP, 20 runs (106 atoms): 388 to 8,989 s each on 16 vCPUs (AMD EPYC, Intel Xeon).", "r²SCAN+rVV10 search for the saddle at a top, in VASP, 34 runs (106 atoms): 771 to 5,789 s each on 16 vCPUs (AMD EPYC, Intel Xeon).", "r²SCAN+rVV10 relaxations from both sides of the highest top, in VASP, 5 runs (106 atoms): 3,802 to 9,327 s each on 16 vCPUs (AMD EPYC, Intel Xeon).", "single points in r²SCAN+rVV10, in VASP, 10 runs (105 atoms): 574 to 3,862 s each on 16 vCPUs (AMD EPYC, Intel Xeon).", "r²SCAN+rVV10 vibrations of the gas in the held film, in VASP, 10 runs (106 atoms): 746 to 1,361 s each on 16 vCPUs (AMD EPYC, Intel Xeon)."]}